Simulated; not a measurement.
{"formula": "FrEuBi", "space_group": "P4/nmm", "property": "band gap", "method": {"name": "HSE06, without phonons or spin–orbit coupling", "program": "our DFT code", "known_error": "In our tests on three rock-salt chalcogenides of divalent europium, HSE06's gap was 1 to 1.5 eV narrower than the measured one, and we have no test on its other compounds."}, "notes": ["Whether the gap is direct is judged in the zone of the magnetic cell, which is twice as large as the crystal's primitive cell and folds its bands.", "With divalent europium this gap depends on the code: VASP's is usually about 0.3 eV narrower than our DFT code's.", "Spin–orbit coupling, which is left out, may narrow or close this gap.", "In our tests on 266 insulators with bismuth, it took 0.45 eV off the gap in the median, and up to 1.7.", "HSE06 with spin–orbit coupling isn't set up here for magnets.", "The remaining notes are on the crystal's structure and ground state.", "Nearly all the compounds of Fr from which the hull is built are copies of like elements' compounds, so a missing competing phase is likelier than usual.", "r²SCAN can make the volume of a compound of divalent Eu 5% too small.", "r²SCAN puts europium's filled 4f states too high, so the real gap may be much wider than r²SCAN's.", "r²SCAN+rVV10 can choose the wrong magnetic order, or give one to a crystal that really has none."], "caution": "The crystal's structure or ground state is in some doubt; see the notes after the results.", "structure": {"origin_choice": 2, "cell": {"a": 5.657, "c": 9.032}, "sites": [["Fr", "2c", 0.25, 0.25, 0.3672], ["Eu", "2a", 0.75, 0.25, 0], ["Bi", "2c", 0.25, 0.25, 0.8064]], "relaxed_in": "r²SCAN+rVV10", "starting_structure": "a guess, made by putting other elements into another crystal's structure, with its cell estimated from like compounds, by learned potentials and a fit to DFT's volumes"}, "values": {"band_gap_eV": 0.99, "gap_type": "direct", "least_direct_gap_eV": 0.99, "band_gap_with_spin_orbit_eV": null}, "ground_state": {"method": "r²SCAN+rVV10", "program": "our DFT code", "energy_above_hull_meV_per_atom": 0, "band_gap_eV": 0.19, "band_gap_with_spin_orbit_eV": 0.0, "magnetic_order": "antiferromagnetic", "kind_of_order_is_decided_in_this_method": false}, "notes_on_the_results": {"notes": ["The remaining notes are on the crystal's structure and ground state.", "The magnetic order is undecided, since the lowest states are too close to rank with confidence.", "In its magnetic order, a distortion strains the crystal by up to 0.3%, which is averaged out in the structure that is given."]}, "run_times": {"this_property": ["Our DFT code, HSE06 single point with band energies, 3 runs (12 atoms, 8 k-points, spin-polarised): from 41 s (bands at 2 k-points) to 64 s (bands at 4 k-points) on 32 vCPUs (Intel Xeon), summing to 2.7 min.", "Our DFT code, PBEsol+U single point, 2 runs (12 atoms, 4 k-points, spin-polarised): 23 to 26 s each on 4 vCPUs (Intel Xeon).", "Our DFT code, PBEsol+U search for the lowest filling of the orbitals (12 atoms, 4 k-points, spin-polarised, light settings): 1.9 min on 4 vCPUs (Intel Xeon).", "Together these used 97 vCPU-minutes."]}}